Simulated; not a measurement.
{"formula": "RbBrF2", "space_group": "R-3m", "property": "relaxed structure and formation energy", "method": {"name": "r²SCAN", "program": "dft", "known_error": "On oxides and halides in our tests, it missed measured formation enthalpies by 0.07 eV per atom and volumes by 1% on average. Its competing phases and elements may have used any of our builds. Put on one zero, their energies agreed within 0.13 meV per atom in nine of ten, but about one magnetic run in fifty ended in another state."}, "notes": ["The hull is built from a list of measured and predicted phases of these elements, in the same method. Most of those were relaxed by a learned potential and then loosely by DFT, which in a few left the potential's cell as it was.", "The formation energy is relative to bcc Rb, solid Br₂ and F₂ molecules.", "The gap of a halide in r²SCAN is typically 25 to 35% too narrow, by our tests."], "caution": "Some of these results are doubtful; see the notes after them.", "structure": {"cell": {"a": 4.617, "c": 17.557}, "sites": [["Rb", "3a", 0, 0, 0], ["Br", "3b", 0, 0, 0.5], ["F", "6c", 0, 0, 0.3874]], "relaxed_in": "r²SCAN", "before_relaxation": {"source": "a calculated one from the Open Quantum Materials Database", "space_group": "R-3m", "cell": {"a": 4.327, "c": 18.42}, "sites": [["Rb", "3a", 0, 0, 0], ["Br", "3b", 0, 0, 0.5], ["F", "6c", 0, 0, 0.3923]]}}, "values": {"formation_energy_eV_per_atom": -1.871, "energy_above_hull_meV_per_atom": 0, "cohesive_energy_eV_per_atom": 2.83, "band_gap_eV": 3.41, "gap_is_direct": false, "least_direct_gap_eV": 3.52, "density_g_per_cm3": 3.13, "volume_Å3_per_atom": 27.01, "magnetic_order": "none", "dimensions_of_bonding": 3, "is_polar": false, "nearest_neighbours_Å": {"Br–F": 1.98, "Rb–F": 2.83}, "neighbours": {"Rb": "6 F at 2.83 Å", "Br": "2 F at 1.98 Å (180° apart)", "F": "1 Br at 1.98 Å and 3 Rb at 2.83 Å"}, "lowest_mixture_of_other_formulas": [{"formula": "RbBrF", "space_group": "I4/mmm", "share_of_atoms": 0.5, "formation_energy_eV_per_atom": -1.955, "structure_is_by_analogy": true}, {"formula": "RbBrF4", "space_group": "I4/mcm", "share_of_atoms": 0.5, "formation_energy_eV_per_atom": -1.739, "structure_is_from": "OQMD"}], "energy_above_that_mixture_meV_per_atom": -24}, "notes_on_the_results": {"notes": ["DFT reaches this structure both by itself and after a learned potential has taken the relaxation's first steps. No distortion of lower symmetry was looked for, except any that an order of spins or orbitals brings, so the crystal may be unstable against one.", "In a separate calculation of its elastic constants at 0 K, a strain lowered the structure's energy, so it came out mechanically unstable. These values are for it undistorted.", "Another structure of this formula, one from our own calculations in space group C2/m, lies 4 meV per atom below the crystal, which counts as a tie, and its volume is about 4% smaller.", "No moments survive from a start with parallel spins.", "The band gap is indirect, from Γ to the zone-boundary point k = (0, 0, 1.5). The least direct gap lies at the zone-boundary point k = (0, 0, 1.5). Here k is in the reciprocal axes of the conventional cell."]}, "run_times": {"relaxation_and_ground_state": ["The learned potential PET-MAD, first guess at the structure, which DFT may not use (4 atoms): 12 s on 4 vCPUs (Intel Xeon).", "r²SCAN single point, 3 runs (4 atoms): from 3 s (108 k-points, spin-polarised) to 5 s (320 k-points) on 4 vCPUs (AMD EPYC), summing to 13 s.", "r²SCAN relaxation, 3 runs (4 atoms, 108 k-points): from 4 s to 7 s (both of those: 5 steps) on 4 vCPUs (AMD EPYC), summing to 15 s.", "r²SCAN single point with band energies, 3 runs (4 atoms, 108 k-points): from 4 s (bands at 91 k-points) to 4 s (bands at 24 k-points) on 4 vCPUs (AMD EPYC), summing to 12 s.", "Together these used 3.5 vCPU-minutes."]}}